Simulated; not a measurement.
{"formula": "Y2AgBiO6", "space_group": "R3", "property": "elastic stiffness", "method": {"name": "r²SCAN, from the stresses under strains of about 1% with the atoms relaxed, at 0 K", "program": "dft", "known_error": "In our tests of r²SCAN on semiconductors and insulators without moments, the bulk modulus was typically 6% from the measured one (167 crystals), and the shear modulus 4%, mostly too high (57)."}, "notes": ["The constants are the independent ones, in Voigt's notation, with x along a and y in the plane of a and b.", "The first three moduli are a polycrystal's, as Hill's means of Reuss's and Voigt's bounds, and they give the sound speeds and the Debye temperature. The hydrostatic bulk modulus is a single crystal's, in the limit of zero pressure. The minimum conductivity is Cahill's estimate of what vibrations alone would carry in the same solid fully disordered, at high temperature, and isn't the crystal's.", "An elastically stable crystal can still have unstable vibrations.", "The values leave out spin–orbit coupling.", "The remaining notes are on the crystal's structure and ground state.", "r²SCAN puts Cu's and Ag's filled d levels too high, so such a compound's gap is typically 0.8 to 1.5 eV too narrow, and can close."], "values": {"bulk_modulus_GPa": 99.9, "shear_modulus_GPa": 39.4, "young_modulus_GPa": 104, "poisson_ratio": 0.33, "elastically_stable": true, "elastic_constants_GPa": {"C11": 191, "C12": 112, "C13": 61.3, "C33": 110, "C44": 37.7, "C14": -1.2, "C15": 2.5}, "density_g_per_cm3": 6.63, "hydrostatic_bulk_modulus_GPa": 92.8, "bulk_modulus_bounds_GPa": [92.8, 107], "shear_modulus_bounds_GPa": [38.7, 40.1], "universal_anisotropy_index": 0.34, "bulk_over_shear_modulus": 2.54, "young_moduli_along_x_y_z_GPa": [118, 118, 84.8], "linear_compressibilities_along_x_y_z_per_TPa": [1.88, 1.88, 7.03], "longitudinal_sound_speed_km_per_s": 4.79, "transverse_sound_speed_km_per_s": 2.44, "mean_sound_speed_km_per_s": 2.73, "debye_temperature_K": 331, "minimum_lattice_thermal_conductivity_W_per_m_K": 0.89}, "structure": {"cell": {"a": 5.77, "c": 15.397}, "sites": [["Ag", "3a", 0, 0, 0], ["Y", "3a", 0, 0, 0.2387], ["Y", "3a", 0, 0, 0.7481], ["Bi", "3a", 0, 0, 0.5428], ["O", "9b", 0.0186, 0.3372, 0.1476], ["O", "9b", 0.076, 0.7011, 0.3039]], "relaxed_in": "r²SCAN", "starting_structure": "a calculated one from the Alexandria database"}, "ground_state": {"method": "r²SCAN", "program": "dft", "energy_above_hull_meV_per_atom": 82, "magnetic_order": "none"}, "run_times": {"this_property": ["r²SCAN relaxation in a fixed cell for the elastic constants, 4 runs (10 atoms, 5×5×5 k-mesh, 5 steps): 13 to 17 s each on 16 vCPUs (AMD EPYC), summing to 58 s.", "r²SCAN relaxation in a fixed cell for the elastic constants (10 atoms, 5×5×5 k-mesh, 2 steps): 15 s on 4 vCPUs (Intel Xeon).", "Together these used 16 vCPU-minutes."]}}